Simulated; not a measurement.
{"formula": "ScAuSn", "space_group": "F-43m", "property": "point defect", "of": {"defect": "Au vacancy"}, "method": {"name": "r²SCAN supercell at one k-point, searched from several starting structures in PBEsol, corrected for its size, and set against HSE06's band edges", "program": "VASP 6.6.1, with our DFT code for the band edges and the permittivity, and pydefect 0.10.1 for the correction", "known_error": "This sort of defect wasn't checked systematically, but donors' levels deeper than 0.1 eV were 0.4 eV from measured ones on average, and anion vacancies' 0.6 eV; formation energies were 0.5 eV off for Schottky and Frenkel pairs, nearly all in halides, and a like calculation of neutral oxygen vacancies was 0.8 eV off."}, "notes": ["Charges from +1 to −1 were calculated, in a supercell of 48 atoms whose images lie 11.2 Å apart. There, at one mean-value k-point, away from Γ, VASP relaxed five defect structures with PBEsol, and then, with r²SCAN, the best at each charge that the defect held. A relaxation stops, often at its first step in the second functional, once it is predicted to gain under 4 meV more in the first or 8 meV in the second, and that gain is counted. One that runs out of steps may have up to 50 meV left. The size correction (after Kumagai and Oba) uses a static permittivity of 19.9.", "The remaining notes are on the crystal's structure and ground state.", "In an intermetallic compound, boride, carbide or silicide of a transition metal, the gap in r²SCAN can be too wide as well as too narrow.", "With spin–orbit coupling a gap in r²SCAN is usually too narrow, so it needn't be nearer the real one than the gap without."], "structure": {"cell": {"a": 6.464}, "sites": [["Sc", "4a", 0, 0, 0], ["Au", "4c", 0.25, 0.25, 0.25], ["Sn", "4b", 0.5, 0.5, 0.5]], "relaxed_in": "r²SCAN", "starting_structure": "a measured one from the Crystallography Open Database"}, "values": {"host_band_gap_eV": 0.31, "stable_charges": [0, -1], "transition_levels": [{"charges": "0/-1", "above_valence_band_eV": 0.03, "below_conduction_band_eV": 0.28, "kind": "shallow acceptor"}], "formation_energy_with_fermi_level_at_valence_band_top_eV": {"0": 0.97, "-1": 1.0}, "formation_energy_with_fermi_level_in_mid_gap_eV": 0.84, "growth_for_these_energies": {"favours_the_defect": "most", "chemical_potentials_from_elements_at_0_K_eV": {"Au": -1.17}, "in_equilibrium_with": ["solid ScSn (structure by analogy)"]}, "opposite_growth": {"chemical_potentials_from_elements_at_0_K_eV": {"Au": -0.16}, "in_equilibrium_with": ["solid ScAu₂ from the Materials Project", "solid AuSn from the Materials Project"], "adds_to_formation_energy_eV": 1.0}}, "ground_state": {"method": "r²SCAN", "program": "our DFT code", "energy_above_hull_meV_per_atom": 0, "magnetic_order": "none"}, "notes_on_the_results": {"notes": ["Aligned by the mean electrostatic potential, HSE06's valence-band top lies 0.01 eV below r²SCAN's, and its conduction-band bottom 0.07 eV above r²SCAN's, whose gap is 0.23 eV with the supercell's settings. These values leave out spin–orbit coupling, which narrows the ground state's gap by 0.14 eV. Unless it is said below, a deep level stays put while those edges move, so its depth changes by that edge's shift.", "The level (0/−1) is shallow: no deeper state of its hole was found by a search that began in PBEsol, and a hydrogen-like model with a calculated band mass of 0.82 free-electron masses binds it by roughly 0.028 eV.", "At a charge of −1, its 4 nearest Sc (at first 2.80 Å away) move about 0.2 Å inwards, and its 4 nearest Sn (at first 2.80 Å away) move about 0.1 Å inwards."]}, "run_times": {"this_property": ["Our DFT code, r²SCAN single point (3 atoms, 5×5×5 k-mesh): 7 s on 4 vCPUs (AMD EPYC).", "Our DFT code, HSE06 single point with band energies (3 atoms, 6×6×6 k-mesh, bands at 1 k-point): 11 s on 16 vCPUs (AMD EPYC).", "Our DFT code, r²SCAN single point with band energies (3 atoms, 7×7×7 k-mesh, bands at 4 k-points): 8 s on 4 vCPUs (AMD EPYC).", "Our DFT code, r²SCAN DFPT Γ-point phonons, permittivity and Born charges with their ground state (3 atoms, 7×7×7 k-mesh, further k-points of its own for the field's response): 19 s on 4 vCPUs (AMD EPYC).", "pydefect, finite-size charge corrections, 4 runs: 2 s each on 4 vCPUs (AMD EPYC), summing to 8 s.", "Its runs, timed or not, include those on the perfect crystal, and any on an element, but not those behind its hull of competing phases."]}}